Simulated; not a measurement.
{"material": "amorphous C₅₁H₂₈Si₂₁ at 2.037 g/cm³", "nominal_atomic_percent": {"C": 51.0, "H": 28.0, "Si": 21.0}, "how_its_cells_were_made": "Learned potentials (NEPs) cooled 6 melts of about 123 atoms (starting temperature 3800 to 4000 K) at 8.3 to 8.8 K/ps, at the stated density. Of several coolings of each, the amorphous one of lowest energy was annealed by the learned potential PET-MAD. The amorphous ones were 5 from NEP89. VASP, in r²SCAN+rVV10 without spin, then relaxed each glass's atoms at 0 K. Springs hindered gas molecules from forming while it was hot. The density is an input. So fast a quench leaves far more dangling bonds than a real film has, and the composition may really crystallise or unmix.", "caution": "Some of these results are doubtful; see the notes after them.", "remarks": ["Some of these results are doubtful; see the notes after them."], "cell": "Number 1 of 5. One cell's values scatter about the glass's.", "atoms_in_the_cell": {"C": 63, "H": 34, "Si": 26}, "structure": {"method": "A learned potential's quench, last relaxed in r²SCAN+rVV10 by our DFT code.", "cubic_cell_side_angstrom": 10.743, "positions_angstrom": {"C": [[6.33, 8.19, 2.76], [4.11, 8.22, 9.81], [6.23, 1.33, 3.61], [9.8, 2.64, 1.18], [1.95, 1.79, 1.5], [9.27, 7.17, 5.87], [1.21, 6.41, 6.05], [7.54, 1.66, 3.91], [4.38, 0.06, 5.89], [0.71, 1.82, 9.23], [0.37, 4.2, 6.88], [4.28, 7.5, 1.51], [8.54, 9.36, 3.21], [2.08, 6.24, 9.37], [5.07, 0.41, 8.8], [1.73, 2.22, 6.26], [2.84, 0.04, 10.58], [9.06, 3.19, 10.61], [7.52, 8.94, 2.4], [4.16, 6.35, 2.43], [5.06, 8.68, 2.06], [1.71, 3.63, 6.91], [2.97, 6.12, 10.61], [5.12, 6.18, 3.47], [5.02, 5.05, 4.34], [3.82, 4.34, 4.27], [8.25, 7.59, 5.01], [8.74, 3.6, 6.32], [5.93, 2.83, 10.47], [7.28, 6.66, 4.56], [9.62, 10.41, 2.82], [3.74, 7.38, 0.26], [5.93, 3.15, 5.9], [8.48, 4.89, 5.92], [6.27, 7.05, 3.59], [5.56, 3.46, 7.39], [6.1, 4.53, 5.14], [3.17, 10.49, 4.94], [2.3, 5.43, 1.04], [1.07, 4.87, 0.95], [9.51, 5.86, 6.17], [9.97, 3.25, 7.05], [8.54, 8.97, 4.6], [5.3, 9.58, 5.93], [7.83, 0.93, 7.22], [0.07, 7.85, 1.89], [8.27, 1.25, 8.79], [9.21, 9.82, 5.43], [7.26, 5.32, 5.19], [8.06, 9.06, 9.92], [7.21, 8.92, 8.62], [7.57, 0.82, 1.0], [10.67, 10.51, 10.62], [0.12, 5.47, 6.46], [8.05, 5.28, 0.88], [8.63, 4.62, 10.61], [3.15, 5.38, 2.23], [2.97, 4.36, 3.18], [5.01, 2.28, 0.9], [3.38, 2.88, 9.44], [0.92, 7.21, 9.51], [2.03, 10.02, 7.72], [5.42, 9.86, 1.1]], "H": [[1.02, 6.78, 5.03], [2.2, 5.96, 6.05], [9.86, 4.86, 3.01], [2.64, 8.26, 3.51], [0.01, 7.73, 2.97], [1.7, 5.24, 9.12], [6.39, 4.05, 7.81], [7.87, 4.81, 1.84], [9.97, 7.32, 1.46], [7.74, 6.31, 0.78], [6.33, 9.77, 6.28], [5.51, 9.23, 4.91], [0.59, 4.94, 10.73], [0.13, 6.82, 10.14], [6.34, 8.29, 8.74], [2.7, 6.52, 8.51], [8.57, 8.12, 10.16], [2.51, 4.3, 6.62], [1.27, 7.3, 6.68], [0.99, 7.38, 1.55], [4.85, 3.08, 1.63], [7.82, 8.46, 7.83], [6.01, 3.92, 10.51], [8.75, 5.16, 9.67], [1.26, 8.15, 9.96], [4.89, 7.67, 9.28], [3.81, 5.45, 10.33], [4.71, 4.16, 7.38], [0.48, 7.46, 8.54], [3.64, 3.65, 5.07], [10.04, 7.89, 6.11], [4.88, 8.73, 6.49], [3.42, 3.95, 9.67], [3.28, 8.28, 9.09]], "Si": [[7.59, 2.25, 5.82], [9.78, 2.49, 8.85], [3.28, 1.86, 0.24], [2.24, 10.63, 1.63], [9.41, 10.58, 7.04], [10.71, 3.96, 2.19], [5.88, 0.88, 1.79], [3.46, 9.48, 3.27], [9.3, 10.37, 9.39], [2.64, 1.6, 4.75], [1.4, 10.72, 9.35], [6.64, 10.63, 8.08], [0.43, 1.62, 0.36], [8.75, 1.31, 2.32], [7.58, 2.04, 10.39], [4.44, 10.01, 10.26], [3.53, 0.33, 7.59], [1.78, 2.87, 3.02], [10.47, 0.03, 4.51], [2.13, 2.39, 8.23], [7.26, 9.75, 0.75], [0.09, 9.68, 1.55], [1.64, 9.83, 5.94], [5.06, 2.36, 8.89], [4.96, 1.71, 5.0], [0.02, 1.62, 6.22]]}}, "density": {"method": "It's an input.", "g_per_cm3": 2.04}, "pressure": {"method": "The static pressure at that density, in r²SCAN+rVV10 by our DFT code.", "known_error": "It was within 1.5 GPa of VASP's in 19 films. It depends on the quench, and isn't a prediction of a deposited film's stress.", "gpa": -0.1}, "thermal_conductivity": {"method": "Calculated by the harmonic theory of Allen and Feldman, in r²SCAN+rVV10 without spin, by our plane-wave PAW DFT code. That relaxed the cell's atoms again at its volume, to 0.003 eV/Å, and found its force constants by perturbation theory, at 500 eV and the k-point (¼, ¼, ¼). They were interpolated to 4×4×4 wavevectors, with the long-ranged forces of the Born charges. A mode's diffusivity sums its couplings to the others by the heat flux, and we gave that sum's delta function a Gaussian's standard deviation of 2 meV, which is four spacings of the lower half of the modes. The modes have Bose–Einstein statistics, and the structure is frozen at every temperature. Anharmonicity, the long free paths of sound waves, any electrons' heat and a film's interfaces are left out.", "known_error": "It failed its check, and can read far too low. For 17 films of silicon nitride, silicon and carbon at room temperature, it gave a median 0.7 of the measured value, and 0.4 to 1.0 for eight in ten. It told them apart no better than one constant does. Hydrogenated silicon came out at a third of the measured value, and a bulk diamond-like carbon at under a tenth. Three carbon films read 0.8 to 1.5 at room temperature, and 0.4 to 0.9 at 100 K.", "cautions": ["Some of these results are doubtful; see the notes after them."], "at_300_k_w_per_m_k": 0.789, "along_x_y_and_z_at_300_k_w_per_m_k": [0.853, 0.678, 0.834], "by_temperature_w_per_m_k": {"100 K": 0.332, "150 K": 0.506, "200 K": 0.633, "250 K": 0.723, "300 K": 0.789, "400 K": 0.874, "500 K": 0.924, "600 K": 0.955}, "notes_on_the_results": {"cautions": ["In this cell, halving or doubling the Gaussian changes the value at 100 K by 10%."]}}, "dielectric_response": {"method": "Perturbation theory in r²SCAN+rVV10 by our DFT code, on a shifted 2×2×2 mesh, with the ions' part from the harmonic modes at Γ. One soft mode can dominate that part in a cell.", "known_error": "These weren't checked against measurements, and defect levels in a quenched cell's gap can inflate them. In 16 cells the electronic constant was a median 7% above that of a method in VASP, and the static one 11%.", "electronic_dielectric_constant": 8.05, "static_dielectric_constant": 11.1, "mean_born_charges_e": {"C": -0.85, "H": -0.02, "Si": 2.09}}, "notes_on_the_results": {"caution": ["Some or all of this glass's cells have partly unmixed, into domains about as wide as a cell. So the values can depend on the cell's size, and needn't be a uniform glass's."], "remarks": ["1 of the 6 melts ended with crystallites or stacked layers, and is left out."]}, "run_times": ["r²SCAN+rVV10 relaxation, perturbation theory with a field and Allen–Feldman sums in our DFT code (123 atoms): 695 s on 16 vCPUs (AMD EPYC)."]}